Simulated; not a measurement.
{"formula": "Eu3Ag2", "space_group": "P4/mbm", "property": "magnetic ground state among collinear orders", "method": {"name": "r²SCAN", "program": "dft", "known_error": "On compounds whose moments are Eu's in our tests, it told rightly whether a magnet has a net moment or is an antiferromagnet in 40 of 65, gave a net moment to 25 of the 51 antiferromagnets, and gave moments to all 6 that have no magnetic order. Its competing phases and elements may have used one too. Put on one zero, their energies agreed within 0.13 meV per atom in nine of ten, but about one magnetic run in fifty ended in another state."}, "notes": ["The moments are spins alone, and a site's is that within a sphere whose radius is about 0.4 of its atom's shortest bond.", "A label such as Eu1 counts that element's sites, in the structure's order.", "The polarisation is averaged over about 0.1 eV.", "Eu's filled 4f levels lie too high, and can add states of one spin at the Fermi level, so the polarisation may be far too large.", "r²SCAN puts Eu's filled 4f levels too high, which narrows the gap of a compound of divalent Eu or closes it, and its volume can be 5% too small.", "r²SCAN can choose the wrong magnetic order in a metal."], "caution": "Some of these results are doubtful; see the notes after them.", "values": {"magnetic_order": "ferromagnetic", "kind_of_order_is_decided_in_this_method": true, "net_moment_μB_per_formula_unit": 22.43, "magnetisation_T": 1.7, "site_moments_μB": {"Eu1": 7.05, "Eu2": 6.95}, "spin_polarisation_at_fermi_level_percent": 43, "list_of_orders": [{"order": "parallel spins", "energy_meV_per_magnetic_atom": 0}, {"order": "spins opposed in half of the Eu1–Eu2 pairs at 3.81 Å, all of the Eu2–Eu2 pairs at 3.95 Å and none of the Eu1–Eu1 pairs at 4.36 Å", "energy_meV_per_magnetic_atom": 21}, {"order": "spins opposed in half of the Eu1–Eu2 pairs at 3.81 Å, none of the Eu2–Eu2 pairs at 3.95 Å and none of the Eu1–Eu1 pairs at 4.36 Å", "energy_meV_per_magnetic_atom": 22}, {"order": "spins opposed in all of the Eu1–Eu2 pairs at 3.81 Å, none of the Eu2–Eu2 pairs at 3.95 Å and none of the Eu1–Eu1 pairs at 4.36 Å", "energy_meV_per_magnetic_atom": 52}]}, "structure": {"cell": {"a": 8.396, "c": 4.357}, "sites": [["Eu", "2a", 0, 0, 0], ["Eu", "4h", 0.1662, 0.6662, 0.5], ["Ag", "4g", 0.377, 0.877, 0]], "relaxed_in": "r²SCAN", "starting_structure": "a measured one from the Crystallography Open Database"}, "ground_state": {"method": "r²SCAN", "program": "dft", "energy_above_hull_meV_per_atom": 2}, "notes_on_the_results": {"notes": ["By their coarse meshes of k-points, the list's energies can be several meV off.", "Learned potentials relaxed some other structures of this formula and put them higher, and DFT didn't calculate them, so one may still be lower.", "This is the lowest state found from 15 collinear starts. The list's distances and energies, per Eu, are from rougher runs with fewer k-points, on the structure relaxed from parallel spins. With the two compared states relaxed and with the full k-points, the best other state lies 19.1 meV per Eu higher. The list leaves out further states, from +23 up."]}}